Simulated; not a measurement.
{"formula": "BaMn2P2", "space_group": "I4/mmm", "property": "relaxed structure and ground state", "method": {"name": "r²SCAN0", "program": "dft", "in_general": "The crystal is relaxed with density functional theory in a plane-wave PAW code, using r²SCAN0, a hybrid of r²SCAN with a quarter of exact exchange, with spin. DFT starts from a learned potential's guess (PET-MAD or PET-OMat) where that lies near the starting structure, and from the starting structure too where the guess goes far. A few collinear magnetic orders are tried wherever a moment survives, and the relaxation keeps the starting symmetry unless such an order lowers it. All this is at 0 K, for perfectly ordered crystals, without zero-point energy, spin–orbit coupling, a Hubbard U or long-range dispersion forces. Here r²SCAN relaxes each crystal first and searches its magnetic orders. r²SCAN0 then relaxes it again on a coarser k-mesh, and its energy is corrected to the usual mesh by the change that r²SCAN shows between the two. In HSE06, where we tested it, that leaves an error of about 2 meV per atom in an insulator, and up to 20 in a metal. Where both functionals give a crystal no moments and a gap of over 0.15 eV, and r²SCAN shows that the coarser mesh displaces its structure, that is corrected in the same way."}, "structure": {"cell": {"a": 4.122, "c": 13.283}, "sites": [["Ba", "2a", 0, 0, 0], ["Mn", "4d", 0, 0.5, 0.25], ["P", "4e", 0, 0, 0.358]], "relaxed_in": "r²SCAN0", "starting_structure": "a measured one from the Crystallography Open Database", "before_relaxation": {"space_group": "I4/mmm", "cell": {"a": 4.037, "c": 13.061}, "sites": [["Ba", "2a", 0, 0, 0], ["Mn", "4d", 0, 0.5, 0.25], ["P", "4e", 0, 0, 0.357]]}}, "values": {"volume_Å3_per_atom": 22.57, "density_g_per_cm3": 4.55, "formation_energy_eV_per_atom": -1.116, "band_gap_eV": 2.0, "least_direct_gap_eV": 2.29, "magnetic_order": "antiferromagnetic", "net_spin_moment_μB_per_formula_unit": 0.0, "largest_atomic_spin_moment_μB": 4.24}, "measured": ["The calculation began from the structure of COD 7221162 (Zeitschrift fuer Naturforschung, Teil B. Anorganische Chemie, Organische Chemie (33,1978-41,1986) 35 141 1980)."], "notes_on_the_results": {"notes": ["Relaxed BaMn₂P₂: space group I4/mmm, 5 atoms in the primitive cell, 22.57 Å³ per atom, 4.55 g/cm³", "Neighbours: Ba has 8 P at 3.47 Å [BaP₈ cube]. Mn has 4 P at 2.51 Å and 4 Mn at 2.91 Å [MnP₄ tetrahedron]. P has 4 Mn at 2.51 Å and 4 Ba at 3.47 Å. The shortest Ba–Mn distance is 3.91 Å.", "Formation energy: −1.116 eV per atom, from bcc Ba (space group Im-3m), antiferromagnetic δ-Mn (space group Im-3m, not its usual form) and black P (space group Cmce; measured enthalpies usually start from red P or else from white P, which lies higher).", "Magnetism: antiferromagnetic, with no net moment. Spins are opposed in all of the Mn–Mn pairs at 2.91 Å and in none at 4.12 Å. The spins form alternating (101) layers, 2.0 Å apart. The moments within atomic spheres, whose radii are about 0.4 of each atom's shortest bond and so grow with it, are Mn ±4.24 μB. r²SCAN searched the magnetic orders from 23 collinear starts, and its best with opposed spins was then relaxed in r²SCAN0, as were parallel spins. In r²SCAN0 it lies 325 meV per Mn below them. On r²SCAN0's own k-mesh, which can miss the band edges, the parallel state's gap is 0.51 eV, against this one's 2.03. In r²SCAN itself, the best order with opposed spins lies 507 meV per Mn below parallel spins. The parallel state has little or no gap there.", "r²SCAN had relaxed the crystal to 21.30 Å³ per atom.", "Band gap (r²SCAN0): 2.00 eV, indirect, from a point near k = (0.05, 0.04, 0) to a point near k = (0, 0, 0.82). The least direct gap is 2.29 eV, at a point near k = (0, 0, 0.82). On this structure r²SCAN's gap is 0.63 eV, and its least direct gap is 0.80 eV. Here k is in the reciprocal axes of the conventional cell."]}, "run_times": {"this_calculation": ["The learned potential PET-OMat, first guess at the structure, which DFT may not use (5 atoms): 7 s on 4 vCPUs (AMD EPYC).", "r²SCAN single point, 30 runs: from 3 s (5 atoms, 400 k-points, light settings) to 10 s (5 atoms, 800 k-points, spin-polarised) on 4 vCPUs (AMD EPYC), summing to 3.1 min.", "r²SCAN single point, 7 runs (spin-polarised): from 5 s (20 atoms, 98 k-points, light settings) to 15 s (20 atoms, 128 k-points, light settings) on 16 vCPUs, summing to 58 s.", "r²SCAN relaxation, 4 runs (5 atoms, spin-polarised): from 8 s (200 k-points, 2 steps) to 15 s (400 k-points, 6 steps) on 4 vCPUs (AMD EPYC), summing to 48 s.", "r²SCAN relaxation, 8 runs (spin-polarised): from 4 s (10 atoms, 96 k-points, 2 steps) to 17 s (20 atoms, 72 k-points, 7 steps) on 16 vCPUs (AMD EPYC), summing to 82 s.", "r²SCAN0 single point, 2 runs (5 atoms, spin-polarised): 11 s (75 k-points) and 45 s (147 k-points) on 16 vCPUs.", "r²SCAN0 single point, 3 runs (5 atoms, 147 k-points, spin-polarised): 45 to 81 s each on 16 vCPUs (AMD EPYC), summing to 3.1 min.", "r²SCAN0 relaxation, 2 runs (5 atoms, 147 k-points, spin-polarised): 65 s (5 steps) and 96 s (8 steps) on 16 vCPUs (AMD EPYC).", "r²SCAN single point with band energies, 4 runs (5 atoms, 400 k-points, spin-polarised): from 9 s (bands at 10 k-points) to 18 s (bands at 112 k-points) on 4 vCPUs (AMD EPYC), summing to 47 s.", "r²SCAN0 single point with band energies, 2 runs (5 atoms, 75 k-points, bands at 2 k-points, spin-polarised): 17 to 24 s each on 16 vCPUs.", "Together these used 2.9 vCPU-hours."]}}